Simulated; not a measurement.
{"formula": "Pd8CuAg2", "space_group": "C2/m", "property": "Bader charges", "method": {"name": "r²SCAN, with Bader's analysis of the density", "program": "our DFT code", "known_error": "In our tests on over 100 crystals, our DFT code's and VASP's mean charges of an element differed by 0.01 e in the median, and by about 0.3 e at most, in perchlorates, where our DFT code's match a calculation with all the electrons."}, "notes": ["A Bader charge is not an oxidation state: in a salt it's usually smaller, and in an alloy it also counts how the atoms share the space.", "Our own script averages the atoms' charges, and gives any maximum of the density on a bond between two like atoms of a non-metal or metalloid to those atoms.", "Electrons between the atoms, as in an electride, count as an atom's unless the density has a maximum there."], "caution": "The crystal's structure or ground state is in some doubt; see the notes after the results.", "values": {"mean_charges_e": {"Pd": -0.07, "Cu": 0.31, "Ag": 0.13}, "mean_basin_volumes_Å3": {"Pd": 15.5, "Cu": 11.3, "Ag": 15.1}}, "structure": {"cell": {"a": 14.177, "b": 3.877, "c": 6.257, "beta": 105.73}, "sites": [["Pd", "4i", 0.0871, 0, 0.4437], ["Pd", "4i", 0.1789, 0, 0.9093], ["Pd", "4i", 0.3691, 0, 0.8275], ["Pd", "4i", 0.4552, 0, 0.2698], ["Cu", "2a", 0, 0, 0], ["Ag", "4i", 0.2732, 0, 0.363]], "relaxed_in": "r²SCAN", "starting_structure": "a calculated one from the Alexandria database"}, "ground_state": {"method": "r²SCAN", "program": "our DFT code", "energy_above_hull_meV_per_atom": 16, "magnetic_order": "ferromagnetic", "kind_of_order_is_decided_in_this_method": false}, "notes_on_the_results": {"notes": ["The remaining notes are on the crystal's structure and ground state.", "The magnetic order is undecided, since the lowest states are too close to rank with confidence. DFT often gives a metal weak moments that the real one lacks, so this one's may not be real."]}, "run_times": {"this_property": ["Our DFT code, r²SCAN single point with Bader charges (11 atoms, 588 k-points, spin-polarised): 67 s on 16 vCPUs (AMD EPYC)."]}}